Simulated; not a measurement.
{"formula": "ScPO4", "space_group": "I4_1/amd", "property": "point defect", "of": {"defect": "Zn on Sc's site"}, "method": {"name": "r²SCAN supercell at one k-point, searched from several starting structures in PBEsol, corrected for its size, and set against HSE06's band edges", "program": "VASP 6.6.1, with our DFT code for the band edges and the permittivity, and pydefect 0.10.1 for the correction", "known_error": "Twenty-four acceptors' levels were 0.26 eV from measured ones on average, and mostly too deep; formation energies were 0.5 eV off for Schottky and Frenkel pairs, nearly all in halides, and a like calculation of neutral oxygen vacancies was 0.8 eV off."}, "notes": ["Charges from +1 to −1 were calculated, in a supercell of 96 atoms whose images lie 11.0 Å apart. There, at one mean-value k-point, away from Γ, VASP relaxed ten defect structures with PBEsol, and then, with r²SCAN, the best at each charge that the defect held. A relaxation stops, often at its first step in the second functional, once it is predicted to gain under 4 meV more in the first or 8 meV in the second, and that gain is counted. One that runs out of steps may have up to 50 meV left. The size correction (after Kumagai and Oba) uses a static permittivity of 10.2 to 12.7 by axis.", "No charge more negative than −1 was calculated, so any level at which this Zn takes electrons into its own s shell is missing. Only the nearest neighbours are listed, so longer bonds may be left out.", "The remaining notes are on the crystal's structure and ground state.", "The gap in r²SCAN is typically 20 to 30% too narrow, by our tests."], "caution": "Some of these results are doubtful; see the notes after them.", "values": {"stable_charges": null, "transition_levels": null, "formation_energy_with_fermi_level_at_valence_band_top_eV": null, "formation_energy_with_fermi_level_in_mid_gap_eV": null}, "structure": {"origin_choice": 2, "cell": {"a": 6.591, "c": 5.793}, "sites": [["Sc", "4a", 0, 0.75, 0.125], ["P", "4b", 0, 0.25, 0.375], ["O", "16h", 0, 0.0698, 0.2065]], "relaxed_in": "r²SCAN", "starting_structure": "a measured one from the Crystallography Open Database"}, "ground_state": {"method": "r²SCAN", "program": "our DFT code", "energy_above_hull_meV_per_atom": 0, "magnetic_order": "none"}, "notes_on_the_results": {"notes": ["The band edges are HSE06's, by our DFT code, 6.7 eV apart. Aligned by the mean electrostatic potential, HSE06's valence-band top lies 0.81 eV below r²SCAN's, and its conduction-band bottom 0.65 eV above r²SCAN's, whose gap is 5.24 eV with the supercell's settings. Unless it is said below, a deep level stays put while those edges move, so its depth changes by that edge's shift.", "The defect's levels aren't settled, since at a charge of 0 a run didn't finish or didn't settle.", "The study goes on without counting those runs of the defect, so none of the numbers below is settled. As the Fermi level rises through the gap, the defect's charge goes from 0 to −1. (0/−1) lies 1.07 eV above the valence-band top and 5.62 eV below the conduction-band bottom: its hole traps itself on a single O (one with 1 P, 1 Sc and 1 Zn neighbours). That comes from the closed shell's own orbital, counted from the band edge, which avoids the self-interaction that spreads such a carrier. This level moves with that edge, so HSE06's shift is no part of its depth.", "At a charge of −1, it has 8 O at 2.15 to 2.34 Å, where Sc had 8 O at 2.16 to 2.26 Å. At a charge of 0 the defect has the trapped hole. 57% of its orbital is on one O, with 26% in all on two more O nearby. The first O's bond to P, of 1.52 Å, lengthens by 0.03 Å, its bond to Sc, of 2.12 Å, lengthens by 0.14 Å, and its bond to Zn, of 2.31 Å, lengthens by 0.23 Å.", "Formation energy, not settled: 0.16 eV with the Fermi level in mid-gap (2.43 eV at the valence-band top and −3.19 eV at the conduction-band bottom), under the conditions of growth that favour the defect most, with chemical potentials, counted from the elements at 0 K, of −2.60 eV for Zn and −9.02 eV for Sc, in equilibrium with O₂ gas at 1000 K and 1 bar and solid Zn₂P₂O₇ from the Materials Project. Where the energy is below zero, the defect would form until it had moved the Fermi level.", "At a charge of 0 the defect can capture an electron from the conduction-band bottom, which frees 5.62 eV. Its luminescence isn't settled, since its levels aren't, so these numbers are only for information. The atoms then move, by 1.9 amu^½ Å in mass-weighted distance, and give 1.07 eV to phonons, so the emission peaks at 4.55 eV. Of that relaxation, 0.37 eV is the correction for the cell's size, mostly for the ions' polarisation beyond it. The motion and its forces are only those within the cell. By the forces that set off that motion, the phonons' mean energy is 80 meV, and so the Huang–Rhys factor is 13. That makes the band 0.69 eV wide at half its height in the cold, and 0.72 eV at 300 K. The two states' parabolas cross 4.8 eV up, which is the classical barrier to capture without light. Any error in HSE06's gap passes into these energies.", "At a charge of 0 at least one starting structure didn't settle, or rearranged the whole cell, and is left out."]}, "run_times": {"this_property": ["Our DFT code, r²SCAN single point (12 atoms, 72 k-points): 6 s on 4 vCPUs (Intel Xeon Platinum 8375C).", "Our DFT code, HSE06 single point with band energies (12 atoms, 45 k-points, bands at 3 k-points): 20 s on 16 vCPUs (AMD EPYC).", "Our DFT code, r²SCAN single point with band energies (12 atoms, 192 k-points, bands at 4 k-points): 6 s on 4 vCPUs (AMD EPYC).", "Our DFT code, r²SCAN DFPT Γ-point phonons, permittivity and Born charges with their ground state (12 atoms, 72 k-points, further k-points of its own for the field's response): 12 s on 16 vCPUs (Intel Xeon).", "pydefect, finite-size charge corrections, 16 runs: 3 to 5 s each on 4 vCPUs (AMD EPYC), summing to 51 s.", "Its runs, timed or not, include those on the perfect crystal, and any on an element, but not those behind its hull of competing phases."]}}